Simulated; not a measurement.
{"formula": "CaNiF5", "space_group": "C2/c", "property": "band gap and magnetic moments under pressure", "method": {"name": "r²SCAN+U (U = 2.4 eV on Ni), from cells of slightly less and more volume with the shape and atoms relaxed, at 0 K", "program": "dft", "known_error": "In our tests of r²SCAN on nine mostly stiff crystals without moments, the gap's dE/d ln V was on average 1.0 eV from the measured one and its dE/dP 7 meV per GPa, though a soft crystal's error per GPa can be many times that, and those tests say nothing of a magnet's slopes."}, "notes": ["The remaining notes are on the crystal's structure and ground state.", "In our tests on five chlorides and bromides, the gap in r²SCAN with a U was up to 1.5 eV too narrow. We have tested no fluoride, whose gap may be several eV too narrow.", "r²SCAN+U can choose the wrong magnetic order, or give one to a crystal that really has none."], "caution": "Some of these results are doubtful; see the notes after them.", "values": {"gap_slope_with_pressure_meV_per_GPa": null, "gap_slope_with_log_volume_eV": null, "least_direct_gap_slope_with_log_volume_eV": null, "log_moment_slope_with_log_volume": null, "hydrostatic_bulk_modulus_GPa": null}, "structure": {"cell": {"a": 8.871, "b": 6.215, "c": 7.71, "beta": 115.99}, "sites": [["Ca", "4e", 0, 0.4503, 0.25], ["Ni", "4a", 0, 0, 0], ["F", "4e", 0, 0.077, 0.25], ["F", "8f", 0.0107, 0.2934, 0.9721], ["F", "8f", 0.2226, 0.0163, 0.6146]], "relaxed_in": "r²SCAN+U (U = 2.4 eV on Ni)", "starting_structure": "a calculated one from the Materials Project"}, "ground_state": {"method": "r²SCAN+U", "program": "dft", "energy_above_hull_meV_per_atom": 0, "band_gap_eV": 1.64, "magnetic_order": "antiferromagnetic"}, "notes_on_the_results": {"notes": ["Under pressure the structure rearranges, with atoms moving by up to 0.28 Å, so the numbers that follow may be far off, and don't count as results. With 2% less and more volume (steps of 0.02 in ln V), and the shape and atoms relaxed, in the same magnetic order, the pressure changes by +0.46 and −1.57 GPa, which is a bulk modulus of 50.7 GPa. Each 1% of volume changes a by 0.33%, b by 0.27% and c by 0.36%, and the angles too. The r²SCAN+U gap changes by +4 meV when squeezed and by −10 meV when stretched, so dE/d ln V is −0.35 eV and dE/dP is 6.8 meV per GPa. The least direct gap changes by +16 meV when squeezed and by −20 meV when stretched, so its dE/d ln V is −0.90 eV and its dE/dP is 17.7 meV per GPa. The integral of the spin density's size, which is 0.16 μB per atom, changes by +0.56% when squeezed and by +1.28% when stretched. Those make no single slope, as where the spin state changes. The squeezed side alone gives a d ln m/d ln V of −0.28 and the stretched side 0.64, and neither counts as a result.", "Its elastic constants didn't settle whether the structure is mechanically stable, and these results are for it with its symmetry kept."]}, "run_times": {"this_property": ["r²SCAN+U relaxation in a fixed cell, 9 runs (14 atoms, 245 k-points, spin-polarised): from 46 s (2 steps) to 2.1 min (8 steps) on 16 vCPUs (AMD EPYC), summing to 13 min.", "r²SCAN+U single point with band energies, 3 runs (14 atoms, 245 k-points, spin-polarised): from 28 s (bands at 81 k-points) to 50 s (bands at 87 k-points) on 16 vCPUs (AMD EPYC), summing to 1.9 min.", "Together these used 4.0 vCPU-hours."]}}